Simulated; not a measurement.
{"formula": "Ti3TeO8", "space_group": "P1", "property": "band gap", "method": {"name": "HSE06, without phonons or spin–orbit coupling, but for the values that name the coupling", "program": "dft"}, "notes": ["HSE06's band edges were sought on its k-mesh, at points where the ground state's bands lie at or near their edges, and where its own levels pointed to a narrower gap. So a place that symmetry doesn't fix is usually taken from those bands, and is only rough.", "The change that spin–orbit coupling makes to the gap is from HSE06 made self-consistent with it.", "Coordinates of k are in the reciprocal axes of the conventional cell."], "structure": {"cell": {"a": 5.385, "b": 5.452, "c": 7.682, "alpha": 84.19, "beta": 85.38, "gamma": 76.59}, "sites": [["Ti", "1a", 0, 0, 0], ["Ti", "1a", 0.1795, 0.4974, 0.7524], ["Ti", "1a", 0.4777, 1.0038, 0.2561], ["Te", "1a", 0.7536, 0.4003, 0.4919], ["O", "1a", 0.0982, 0.1935, 0.8117], ["O", "1a", 0.0973, 0.678, 0.9435], ["O", "1a", 0.1498, 0.0395, 0.1947], ["O", "1a", 0.5214, 0.4858, 0.6837], ["O", "1a", 0.4903, 0.2165, 0.4125], ["O", "1a", 0.6211, 0.6725, 0.3305], ["O", "1a", 0.6591, 0.0794, 0.0567], ["O", "1a", 0.971, 0.624, 0.5826]], "relaxed_in": "r²SCAN", "starting_structure": "a calculated one from the Alexandria database"}, "values": {"band_gap_eV": 4.74, "gap_type": "indirect", "valence_top_at": "zone-boundary point k = (0, 0.5, 0)", "conduction_bottom_at": "near k = (0.17, 0.08, 0.5)", "least_direct_gap_eV": 4.83, "least_direct_gap_at": "near k = (0.23, 0.35, 0.13)", "band_gap_with_spin_orbit_eV": 4.72, "least_direct_gap_with_spin_orbit_eV": 4.78}, "ground_state": {"method": "r²SCAN", "program": "dft", "energy_above_hull_meV_per_atom": 137, "band_gap_eV": 3.69, "band_gap_with_spin_orbit_eV": 3.68, "magnetic_order": "none"}, "notes_on_the_results": {"on_the_method": {"known_error": "In our tests on 35 oxides of early transition metals to which it gave over 4 eV, HSE06's gap was always wider than the measured one, mostly an edge of absorption, by 1.0 eV on average."}}, "run_times": {"this_property": ["HSE06 single point with band energies, 2 runs (12 atoms): 11 s (18 k-points, bands at 3 k-points) and 19 s (24 k-points, bands at 6 k-points) on 16 vCPUs (AMD EPYC).", "HSE06+SOC single point with band energies (12 atoms, 18 k-points, bands at 3 k-points): 88 s on 16 vCPUs (AMD EPYC).", "Together these used 31 vCPU-minutes."]}}